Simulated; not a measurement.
{"series": "A free film of HfO2 with faces that come from the fluorite cube's {110}, 8 layers of cations thick, at its crystal's own lattice, with 3 × (O added as a peroxide) on each face of the cell", "what_changes": "the phase and its face", "about": "These values are gathered from the members' own records, and the series may have further members that aren't given here. A pair of members is compared in the methods that have both. The methods disagree on it if two put it in opposite orders, each by more than any stated margin, and it's otherwise too close to tell if one is within that margin. Signs are counted likewise. A percentage is null where the mean size is within the margin. Agreement between methods doesn't show that they're right.", "quantities": [{"quantity": "the mean surface energy of its two faces, against free O2 at 0 K, in J/m²", "methods_and_checks": ["Single points, in VASP unless another code is named, on r²SCAN+rVV10 structures that the learned potential PET-MAD searched, at 0 K with static nuclei. One-shot HSE06 is HSE06's energy and levels on r²SCAN+rVV10's orbitals, without self-consistency. It hasn't been checked against measurements. A search with twice the effort, from another seed, found a lower form, by over 0.02 J/m², in 3 of 34 films with an ending or moved ions that keep their phase. The largest gain was 0.09 J/m², or 8% of their mean surface energy. The records give the forms so found, but a film with no such start may have missed as much."], "members": [{"member": "monoclinic (P2₁/c), (-101)", "r²SCAN+rVV10": 2.41, "r²SCAN": 2.299, "PBEsol": 2.002, "LDA": 1.854, "one-shot HSE06": 2.344}, {"member": "monoclinic (P2₁/c), (011)", "note": "It lies on another cut of the crystal than the one that breaks the fewest bonds, on which it ended higher or left its phase. Like films may lie on either cut, and a difference between them can be mainly due to that. The bare film that its change counts from lies on another cut of the crystal, so that change includes rearranging the film from one cut to the other.", "r²SCAN+rVV10": 2.569, "r²SCAN": 2.486, "PBEsol": 2.172, "LDA": 2.003, "one-shot HSE06": 2.577}, {"member": "monoclinic (P2₁/c), (110)", "r²SCAN+rVV10": 2.454, "r²SCAN": 2.37, "PBEsol": 2.053, "LDA": 1.845, "one-shot HSE06": 2.418}, {"member": "polar orthorhombic (Pca2₁), (011)", "note": "Its faces have over 11 μC/cm² of uncancelled charge. The bare film that its change counts from is only metastable, 0.36 J/m² over one that has left the phase, in r²SCAN+rVV10."}, {"member": "polar orthorhombic (Pca2₁), (101)", "note": "Its faces have over 11 μC/cm² of uncancelled charge. The bare film that its change counts from is only metastable, 0.27 J/m² over one that has left the phase, in r²SCAN+rVV10."}, {"member": "polar orthorhombic (Pca2₁), (110)", "r²SCAN+rVV10": 2.548, "r²SCAN": 2.431, "PBEsol": 2.11, "LDA": 1.906, "one-shot HSE06": 2.455}, {"member": "tetragonal (P4₂/nmc), (100)", "note": "A film that we count as having left this phase is 0.29 J/m² lower in r²SCAN+rVV10. Any faces with which it leaves its phase are passed over, so its faces needn't be those that it has at other thicknesses.", "r²SCAN+rVV10": 2.436, "r²SCAN": 2.308, "PBEsol": 2.028, "LDA": 1.912, "one-shot HSE06": 2.333}, {"member": "tetragonal (P4₂/nmc), (112)", "note": "A film that we count as having left this phase is 0.08 J/m² lower in r²SCAN+rVV10. The bare film that its change counts from is only metastable, 0.30 J/m² over one that has left the phase, in r²SCAN+rVV10.", "r²SCAN+rVV10": 2.361, "r²SCAN": 2.233, "PBEsol": 1.962, "LDA": 1.85, "one-shot HSE06": 2.277}], "agreement": {"margin": 0.02, "all methods": {"on_each_member's_sign": {"agree": 6, "disagree": 0}, "on_each_pair's_order": {"agree": 9, "disagree": 1, "too_close_to_tell": 5}}, "r²SCAN against r²SCAN+rVV10": {"on_each_member's_sign": {"agree": 6, "disagree": 0}, "on_each_pair's_order": {"agree": 13, "disagree": 0, "too_close_to_tell": 2}, "mean_difference": -0.109, "mean_absolute_difference_as_percent_of_the_mean_size": 4.4, "mean_absolute_difference_in_changes_between_members_as_percent_of_their_mean_size": 24.7}, "PBEsol against r²SCAN+rVV10": {"on_each_member's_sign": {"agree": 6, "disagree": 0}, "on_each_pair's_order": {"agree": 14, "disagree": 0, "too_close_to_tell": 1}, "mean_difference": -0.409, "mean_absolute_difference_as_percent_of_the_mean_size": 16.6, "mean_absolute_difference_in_changes_between_members_as_percent_of_their_mean_size": 16.2}, "LDA against r²SCAN+rVV10": {"on_each_member's_sign": {"agree": 6, "disagree": 0}, "on_each_pair's_order": {"agree": 10, "disagree": 0, "too_close_to_tell": 5}, "mean_difference": -0.568, "mean_absolute_difference_as_percent_of_the_mean_size": 23.1, "mean_absolute_difference_in_changes_between_members_as_percent_of_their_mean_size": 62.5}, "one-shot HSE06 against r²SCAN+rVV10": {"on_each_member's_sign": {"agree": 6, "disagree": 0}, "on_each_pair's_order": {"agree": 13, "disagree": 0, "too_close_to_tell": 2}, "mean_difference": -0.0623, "mean_absolute_difference_as_percent_of_the_mean_size": 2.6, "mean_absolute_difference_in_changes_between_members_as_percent_of_their_mean_size": 50.5}}}, {"quantity": "the film's energy over the compound's usual crystal, against free O2 at 0 K, in meV per cation", "methods_and_checks": ["Single points, in VASP unless another code is named, on r²SCAN+rVV10 structures that the learned potential PET-MAD searched, at 0 K with static nuclei. One-shot HSE06 is HSE06's energy and levels on r²SCAN+rVV10's orbitals, without self-consistency. It hasn't been checked against measurements. A search with twice the effort, from another seed, found a lower form, by over 0.02 J/m², in 3 of 34 films with an ending or moved ions that keep their phase. The largest gain was 0.09 J/m², or 8% of their mean surface energy. The records give the forms so found, but a film with no such start may have missed as much."], "members": [{"member": "monoclinic (P2₁/c), (-101)", "r²SCAN+rVV10": 652.3, "r²SCAN": 622.3, "PBEsol": 541.7, "LDA": 501.6, "one-shot HSE06": 634.4}, {"member": "monoclinic (P2₁/c), (011)", "note": "It lies on another cut of the crystal than the one that breaks the fewest bonds, on which it ended higher or left its phase. Like films may lie on either cut, and a difference between them can be mainly due to that. The bare film that its change counts from lies on another cut of the crystal, so that change includes rearranging the film from one cut to the other.", "r²SCAN+rVV10": 747.1, "r²SCAN": 723.0, "PBEsol": 631.7, "LDA": 582.6, "one-shot HSE06": 749.5}, {"member": "monoclinic (P2₁/c), (110)", "r²SCAN+rVV10": 725.1, "r²SCAN": 700.3, "PBEsol": 606.7, "LDA": 545.2, "one-shot HSE06": 714.4}, {"member": "polar orthorhombic (Pca2₁), (011)", "note": "Its faces have over 11 μC/cm² of uncancelled charge. The bare film that its change counts from is only metastable, 0.36 J/m² over one that has left the phase, in r²SCAN+rVV10.", "r²SCAN+rVV10": 808.0, "r²SCAN": 786.7, "PBEsol": 695.6, "LDA": 637.2, "one-shot HSE06": 798.0}, {"member": "polar orthorhombic (Pca2₁), (101)", "note": "Its faces have over 11 μC/cm² of uncancelled charge. The bare film that its change counts from is only metastable, 0.27 J/m² over one that has left the phase, in r²SCAN+rVV10.", "r²SCAN+rVV10": 786.8, "r²SCAN": 763.1, "PBEsol": 680.3, "LDA": 637.8, "one-shot HSE06": 782.1}, {"member": "polar orthorhombic (Pca2₁), (110)", "r²SCAN+rVV10": 770.1, "r²SCAN": 753.6, "PBEsol": 660.5, "LDA": 591.2, "one-shot HSE06": 770.7}, {"member": "tetragonal (P4₂/nmc), (100)", "note": "A film that we count as having left this phase is 0.29 J/m² lower in r²SCAN+rVV10. Any faces with which it leaves its phase are passed over, so its faces needn't be those that it has at other thicknesses.", "r²SCAN+rVV10": 826.8, "r²SCAN": 809.7, "PBEsol": 716.6, "LDA": 663.0, "one-shot HSE06": 824.7}, {"member": "tetragonal (P4₂/nmc), (112)", "note": "A film that we count as having left this phase is 0.08 J/m² lower in r²SCAN+rVV10. The bare film that its change counts from is only metastable, 0.30 J/m² over one that has left the phase, in r²SCAN+rVV10.", "r²SCAN+rVV10": 797.5, "r²SCAN": 781.1, "PBEsol": 691.5, "LDA": 639.5, "one-shot HSE06": 801.5}], "agreement": {"margin": 3.0, "all methods": {"on_each_member's_sign": {"agree": 8, "disagree": 0}, "on_each_pair's_order": {"agree": 25, "disagree": 1, "too_close_to_tell": 2}}, "r²SCAN against r²SCAN+rVV10": {"on_each_member's_sign": {"agree": 8, "disagree": 0}, "on_each_pair's_order": {"agree": 28, "disagree": 0}, "mean_difference": -21.7, "mean_absolute_difference_as_percent_of_the_mean_size": 2.8, "mean_absolute_difference_in_changes_between_members_as_percent_of_their_mean_size": 8.9}, "PBEsol against r²SCAN+rVV10": {"on_each_member's_sign": {"agree": 8, "disagree": 0}, "on_each_pair's_order": {"agree": 28, "disagree": 0}, "mean_difference": -111.0, "mean_absolute_difference_as_percent_of_the_mean_size": 14.5, "mean_absolute_difference_in_changes_between_members_as_percent_of_their_mean_size": 7.8}, "LDA against r²SCAN+rVV10": {"on_each_member's_sign": {"agree": 8, "disagree": 0}, "on_each_pair's_order": {"agree": 25, "disagree": 0, "too_close_to_tell": 3}, "mean_difference": -164.0, "mean_absolute_difference_as_percent_of_the_mean_size": 21.5, "mean_absolute_difference_in_changes_between_members_as_percent_of_their_mean_size": 22.0}, "one-shot HSE06 against r²SCAN+rVV10": {"on_each_member's_sign": {"agree": 8, "disagree": 0}, "on_each_pair's_order": {"agree": 27, "disagree": 1}, "mean_difference": -4.8, "mean_absolute_difference_as_percent_of_the_mean_size": 0.9, "mean_absolute_difference_in_changes_between_members_as_percent_of_their_mean_size": 14.0}}}, {"quantity": "the film's gap, in eV", "methods_and_checks": ["Single points, in VASP unless another code is named, on r²SCAN+rVV10 structures that the learned potential PET-MAD searched, at 0 K with static nuclei. One-shot HSE06 is HSE06's energy and levels on r²SCAN+rVV10's orbitals, without self-consistency. The crystals' ionisation energies in HSE06, one-shot or self-consistent, against 9 from photoemission on oxides and GaN: 7% off on average (our mark is 10%), and 3 are too large in size; the changes between them are 71% off (mark 50%), and 24 of 27 go the right way. This missed our marks. A search with twice the effort, from another seed, found a lower form, by over 0.02 J/m², in 3 of 34 films with an ending or moved ions that keep their phase. The largest gain was 0.09 J/m², or 8% of their mean surface energy. The records give the forms so found, but a film with no such start may have missed as much. One-shot gaps are wider than self-consistent ones by 10% in TiO2, 32% in CeO2, and within 5% of them in our other compounds that had both."], "members": [{"member": "monoclinic (P2₁/c), (-101)", "r²SCAN+rVV10": 3.56, "one-shot HSE06": 4.98}, {"member": "monoclinic (P2₁/c), (011)", "note": "It lies on another cut of the crystal than the one that breaks the fewest bonds, on which it ended higher or left its phase. Like films may lie on either cut, and a difference between them can be mainly due to that. The bare film that its change counts from lies on another cut of the crystal, so that change includes rearranging the film from one cut to the other.", "r²SCAN+rVV10": 3.54, "one-shot HSE06": 5.06}, {"member": "monoclinic (P2₁/c), (110)", "r²SCAN+rVV10": 3.65, "one-shot HSE06": 5.13}, {"member": "polar orthorhombic (Pca2₁), (011)", "note": "Its faces have over 11 μC/cm² of uncancelled charge. The bare film that its change counts from is only metastable, 0.36 J/m² over one that has left the phase, in r²SCAN+rVV10.", "r²SCAN+rVV10": 2.53, "one-shot HSE06": 4.01}, {"member": "polar orthorhombic (Pca2₁), (101)", "note": "Its faces have over 11 μC/cm² of uncancelled charge. The bare film that its change counts from is only metastable, 0.27 J/m² over one that has left the phase, in r²SCAN+rVV10.", "r²SCAN+rVV10": 1.8, "one-shot HSE06": 3.29}, {"member": "polar orthorhombic (Pca2₁), (110)", "r²SCAN+rVV10": 2.92, "one-shot HSE06": 4.5}, {"member": "tetragonal (P4₂/nmc), (100)", "note": "A film that we count as having left this phase is 0.29 J/m² lower in r²SCAN+rVV10. Any faces with which it leaves its phase are passed over, so its faces needn't be those that it has at other thicknesses.", "r²SCAN+rVV10": 3.17, "one-shot HSE06": 4.68}, {"member": "tetragonal (P4₂/nmc), (112)", "note": "A film that we count as having left this phase is 0.08 J/m² lower in r²SCAN+rVV10. The bare film that its change counts from is only metastable, 0.30 J/m² over one that has left the phase, in r²SCAN+rVV10.", "r²SCAN+rVV10": 3.14, "one-shot HSE06": 4.69}], "agreement": {"margin": 0.05, "one-shot HSE06 against r²SCAN+rVV10": {"on_each_member's_sign": {"agree": 8, "disagree": 0}, "on_each_pair's_order": {"agree": 26, "disagree": 0, "too_close_to_tell": 2}, "mean_difference": 1.5, "mean_absolute_difference_as_percent_of_the_mean_size": 49.5, "mean_absolute_difference_in_changes_between_members_as_percent_of_their_mean_size": 8.1}}}, {"quantity": "the crystal's ionisation energy through the film's faces, as their mean, in eV", "methods_and_checks": ["Single points, in VASP unless another code is named, on r²SCAN+rVV10 structures that the learned potential PET-MAD searched, at 0 K with static nuclei. One-shot HSE06 is HSE06's energy and levels on r²SCAN+rVV10's orbitals, without self-consistency. The crystals' ionisation energies in HSE06, one-shot or self-consistent, against 9 from photoemission on oxides and GaN: 7% off on average (our mark is 10%), and 3 are too large in size; the changes between them are 71% off (mark 50%), and 24 of 27 go the right way. This missed our marks. A search with twice the effort, from another seed, found a lower form, by over 0.02 J/m², in 3 of 34 films with an ending or moved ions that keep their phase. The largest gain was 0.09 J/m², or 8% of their mean surface energy. The records give the forms so found, but a film with no such start may have missed as much. One-shot gaps are wider than self-consistent ones by 10% in TiO2, 32% in CeO2, and within 5% of them in our other compounds that had both."], "members": [{"member": "monoclinic (P2₁/c), (-101)", "r²SCAN+rVV10": 8.45, "one-shot HSE06": 9.19}, {"member": "monoclinic (P2₁/c), (011)", "note": "It lies on another cut of the crystal than the one that breaks the fewest bonds, on which it ended higher or left its phase. Like films may lie on either cut, and a difference between them can be mainly due to that. The bare film that its change counts from lies on another cut of the crystal, so that change includes rearranging the film from one cut to the other.", "r²SCAN+rVV10": 6.92, "one-shot HSE06": 7.65}, {"member": "monoclinic (P2₁/c), (110)", "r²SCAN+rVV10": 7.99, "one-shot HSE06": 8.72}, {"member": "polar orthorhombic (Pca2₁), (011)", "note": "Its faces have over 11 μC/cm² of uncancelled charge. The bare film that its change counts from is only metastable, 0.36 J/m² over one that has left the phase, in r²SCAN+rVV10."}, {"member": "polar orthorhombic (Pca2₁), (101)", "note": "Its faces have over 11 μC/cm² of uncancelled charge. The bare film that its change counts from is only metastable, 0.27 J/m² over one that has left the phase, in r²SCAN+rVV10."}, {"member": "polar orthorhombic (Pca2₁), (110)", "r²SCAN+rVV10": 8.71, "one-shot HSE06": 9.46}, {"member": "tetragonal (P4₂/nmc), (100)", "note": "A film that we count as having left this phase is 0.29 J/m² lower in r²SCAN+rVV10. Any faces with which it leaves its phase are passed over, so its faces needn't be those that it has at other thicknesses.", "r²SCAN+rVV10": 8.85, "one-shot HSE06": 9.56}, {"member": "tetragonal (P4₂/nmc), (112)", "note": "A film that we count as having left this phase is 0.08 J/m² lower in r²SCAN+rVV10. The bare film that its change counts from is only metastable, 0.30 J/m² over one that has left the phase, in r²SCAN+rVV10.", "r²SCAN+rVV10": 8.87, "one-shot HSE06": 9.58}], "agreement": {"margin": 0.05, "one-shot HSE06 against r²SCAN+rVV10": {"on_each_member's_sign": {"agree": 6, "disagree": 0}, "on_each_pair's_order": {"agree": 14, "disagree": 0, "too_close_to_tell": 1}, "mean_difference": 0.728, "mean_absolute_difference_as_percent_of_the_mean_size": 8.8, "mean_absolute_difference_in_changes_between_members_as_percent_of_their_mean_size": 2.3}}}, {"quantity": "the energy of the change from the bare film, against free O2 at 0 K, in eV for each (O added as a peroxide)", "methods_and_checks": ["Single points, in VASP unless another code is named, on r²SCAN+rVV10 structures that the learned potential PET-MAD searched, at 0 K with static nuclei. One-shot HSE06 is HSE06's energy and levels on r²SCAN+rVV10's orbitals, without self-consistency. It hasn't been checked against measurements. A search with twice the effort, from another seed, found a lower form, by over 0.02 J/m², in 3 of 34 films with an ending or moved ions that keep their phase. The largest gain was 0.09 J/m², or 8% of their mean surface energy. The records give the forms so found, but a film with no such start may have missed as much."], "members": [{"member": "monoclinic (P2₁/c), (-101)", "r²SCAN+rVV10": 0.404, "r²SCAN": 0.493, "PBEsol": 0.365, "LDA": 0.101, "one-shot HSE06": 0.629}, {"member": "monoclinic (P2₁/c), (011)", "note": "It lies on another cut of the crystal than the one that breaks the fewest bonds, on which it ended higher or left its phase. Like films may lie on either cut, and a difference between them can be mainly due to that. The bare film that its change counts from lies on another cut of the crystal, so that change includes rearranging the film from one cut to the other.", "r²SCAN+rVV10": 0.454, "r²SCAN": 0.569, "PBEsol": 0.417, "LDA": 0.133, "one-shot HSE06": 0.747}, {"member": "monoclinic (P2₁/c), (110)", "r²SCAN+rVV10": 0.436, "r²SCAN": 0.557, "PBEsol": 0.412, "LDA": 0.099, "one-shot HSE06": 0.711}, {"member": "polar orthorhombic (Pca2₁), (011)", "note": "Its faces have over 11 μC/cm² of uncancelled charge. The bare film that its change counts from is only metastable, 0.36 J/m² over one that has left the phase, in r²SCAN+rVV10.", "r²SCAN+rVV10": 0.369, "r²SCAN": 0.475, "PBEsol": 0.34, "LDA": 0.04, "one-shot HSE06": 0.599}, {"member": "polar orthorhombic (Pca2₁), (101)", "note": "Its faces have over 11 μC/cm² of uncancelled charge. The bare film that its change counts from is only metastable, 0.27 J/m² over one that has left the phase, in r²SCAN+rVV10.", "r²SCAN+rVV10": 0.184, "r²SCAN": 0.282, "PBEsol": 0.163, "LDA": -0.099, "one-shot HSE06": 0.432}, {"member": "polar orthorhombic (Pca2₁), (110)", "r²SCAN+rVV10": 0.36, "r²SCAN": 0.462, "PBEsol": 0.325, "LDA": 0.025, "one-shot HSE06": 0.594}, {"member": "tetragonal (P4₂/nmc), (112)", "note": "A film that we count as having left this phase is 0.08 J/m² lower in r²SCAN+rVV10. The bare film that its change counts from is only metastable, 0.30 J/m² over one that has left the phase, in r²SCAN+rVV10.", "r²SCAN+rVV10": 0.207, "r²SCAN": 0.302, "PBEsol": 0.196, "LDA": -0.047, "one-shot HSE06": 0.442}], "agreement": {"margin": 0.03, "all methods": {"on_each_member's_sign": {"agree": 4, "disagree": 2, "too_close_to_tell": 1}, "on_each_pair's_order": {"agree": 16, "disagree": 0, "too_close_to_tell": 5}}, "r²SCAN against r²SCAN+rVV10": {"on_each_member's_sign": {"agree": 7, "disagree": 0}, "on_each_pair's_order": {"agree": 17, "disagree": 0, "too_close_to_tell": 4}, "mean_difference": 0.104, "mean_absolute_difference_as_percent_of_the_mean_size": 30.1, "mean_absolute_difference_in_changes_between_members_as_percent_of_their_mean_size": 11.0}, "PBEsol against r²SCAN+rVV10": {"on_each_member's_sign": {"agree": 7, "disagree": 0}, "on_each_pair's_order": {"agree": 17, "disagree": 0, "too_close_to_tell": 4}, "mean_difference": -0.028, "mean_absolute_difference_as_percent_of_the_mean_size": 8.1, "mean_absolute_difference_in_changes_between_members_as_percent_of_their_mean_size": 9.7}, "LDA against r²SCAN+rVV10": {"on_each_member's_sign": {"agree": 4, "disagree": 2, "too_close_to_tell": 1}, "on_each_pair's_order": {"agree": 17, "disagree": 0, "too_close_to_tell": 4}, "mean_difference": -0.309, "mean_absolute_difference_as_percent_of_the_mean_size": 89.6, "mean_absolute_difference_in_changes_between_members_as_percent_of_their_mean_size": 28.9}, "one-shot HSE06 against r²SCAN+rVV10": {"on_each_member's_sign": {"agree": 7, "disagree": 0}, "on_each_pair's_order": {"agree": 17, "disagree": 0, "too_close_to_tell": 4}, "mean_difference": 0.249, "mean_absolute_difference_as_percent_of_the_mean_size": 72.1, "mean_absolute_difference_in_changes_between_members_as_percent_of_their_mean_size": 23.5}}}, {"quantity": "the mean surface stress, in N/m", "methods_and_checks": ["Single points, in VASP unless another code is named, on r²SCAN+rVV10 structures that the learned potential PET-MAD searched, at 0 K with static nuclei. One-shot HSE06 is HSE06's energy and levels on r²SCAN+rVV10's orbitals, without self-consistency. It hasn't been checked against measurements. A search with twice the effort, from another seed, found a lower form, by over 0.02 J/m², in 3 of 34 films with an ending or moved ions that keep their phase. The largest gain was 0.09 J/m², or 8% of their mean surface energy. The records give the forms so found, but a film with no such start may have missed as much."], "members": [{"member": "monoclinic (P2₁/c), (-101)", "r²SCAN+rVV10": 0.32}, {"member": "monoclinic (P2₁/c), (011)", "note": "It lies on another cut of the crystal than the one that breaks the fewest bonds, on which it ended higher or left its phase. Like films may lie on either cut, and a difference between them can be mainly due to that. The bare film that its change counts from lies on another cut of the crystal, so that change includes rearranging the film from one cut to the other.", "r²SCAN+rVV10": 1.33}, {"member": "monoclinic (P2₁/c), (110)", "r²SCAN+rVV10": -2.47}, {"member": "polar orthorhombic (Pca2₁), (011)", "note": "Its faces have over 11 μC/cm² of uncancelled charge. The bare film that its change counts from is only metastable, 0.36 J/m² over one that has left the phase, in r²SCAN+rVV10."}, {"member": "polar orthorhombic (Pca2₁), (101)", "note": "Its faces have over 11 μC/cm² of uncancelled charge. The bare film that its change counts from is only metastable, 0.27 J/m² over one that has left the phase, in r²SCAN+rVV10."}, {"member": "polar orthorhombic (Pca2₁), (110)", "r²SCAN+rVV10": -3.75}, {"member": "tetragonal (P4₂/nmc), (100)", "note": "A film that we count as having left this phase is 0.29 J/m² lower in r²SCAN+rVV10. Any faces with which it leaves its phase are passed over, so its faces needn't be those that it has at other thicknesses.", "r²SCAN+rVV10": 1.05}, {"member": "tetragonal (P4₂/nmc), (112)", "note": "A film that we count as having left this phase is 0.08 J/m² lower in r²SCAN+rVV10. The bare film that its change counts from is only metastable, 0.30 J/m² over one that has left the phase, in r²SCAN+rVV10.", "r²SCAN+rVV10": 0.87}]}, {"quantity": "the vacuum's level beside the polarisation's negative face, over that beside its positive one, in eV", "methods_and_checks": ["Single points, in VASP unless another code is named, on r²SCAN+rVV10 structures that the learned potential PET-MAD searched, at 0 K with static nuclei. One-shot HSE06 is HSE06's energy and levels on r²SCAN+rVV10's orbitals, without self-consistency. It hasn't been checked against measurements. A search with twice the effort, from another seed, found a lower form, by over 0.02 J/m², in 3 of 34 films with an ending or moved ions that keep their phase. The largest gain was 0.09 J/m², or 8% of their mean surface energy. The records give the forms so found, but a film with no such start may have missed as much."], "members": [{"member": "polar orthorhombic (Pca2₁), (011)", "note": "Its faces have over 11 μC/cm² of uncancelled charge. The bare film that its change counts from is only metastable, 0.36 J/m² over one that has left the phase, in r²SCAN+rVV10.", "r²SCAN+rVV10": 1.43, "r²SCAN": 1.43, "PBEsol": 1.3, "LDA": 1.29}, {"member": "polar orthorhombic (Pca2₁), (101)", "note": "Its faces have over 11 μC/cm² of uncancelled charge. The bare film that its change counts from is only metastable, 0.27 J/m² over one that has left the phase, in r²SCAN+rVV10.", "r²SCAN+rVV10": 2.18, "r²SCAN": 2.19, "PBEsol": 2.02, "LDA": 2.01}], "agreement": {"margin": 0.05, "all methods": {"on_each_member's_sign": {"agree": 2, "disagree": 0}, "on_each_pair's_order": {"agree": 1, "disagree": 0}}, "r²SCAN against r²SCAN+rVV10": {"on_each_member's_sign": {"agree": 2, "disagree": 0}, "on_each_pair's_order": {"agree": 1, "disagree": 0}, "mean_difference": 0.005, "mean_absolute_difference_as_percent_of_the_mean_size": 0.3, "mean_absolute_difference_in_changes_between_members_as_percent_of_their_mean_size": 1.3}, "PBEsol against r²SCAN+rVV10": {"on_each_member's_sign": {"agree": 2, "disagree": 0}, "on_each_pair's_order": {"agree": 1, "disagree": 0}, "mean_difference": -0.145, "mean_absolute_difference_as_percent_of_the_mean_size": 8.0, "mean_absolute_difference_in_changes_between_members_as_percent_of_their_mean_size": 4.0}, "LDA against r²SCAN+rVV10": {"on_each_member's_sign": {"agree": 2, "disagree": 0}, "on_each_pair's_order": {"agree": 1, "disagree": 0}, "mean_difference": -0.155, "mean_absolute_difference_as_percent_of_the_mean_size": 8.6, "mean_absolute_difference_in_changes_between_members_as_percent_of_their_mean_size": 4.0}}}, {"quantity": "the polar shift in the film's middle, as a percentage of the crystal's", "methods_and_checks": ["Single points, in VASP unless another code is named, on r²SCAN+rVV10 structures that the learned potential PET-MAD searched, at 0 K with static nuclei. One-shot HSE06 is HSE06's energy and levels on r²SCAN+rVV10's orbitals, without self-consistency. It hasn't been checked against measurements. A search with twice the effort, from another seed, found a lower form, by over 0.02 J/m², in 3 of 34 films with an ending or moved ions that keep their phase. The largest gain was 0.09 J/m², or 8% of their mean surface energy. The records give the forms so found, but a film with no such start may have missed as much."], "members": [{"member": "polar orthorhombic (Pca2₁), (011)", "note": "Its faces have over 11 μC/cm² of uncancelled charge. The bare film that its change counts from is only metastable, 0.36 J/m² over one that has left the phase, in r²SCAN+rVV10.", "r²SCAN+rVV10": 61.0}, {"member": "polar orthorhombic (Pca2₁), (101)", "note": "Its faces have over 11 μC/cm² of uncancelled charge. The bare film that its change counts from is only metastable, 0.27 J/m² over one that has left the phase, in r²SCAN+rVV10.", "r²SCAN+rVV10": 53.0}, {"member": "polar orthorhombic (Pca2₁), (110)", "r²SCAN+rVV10": 94.0}]}]}